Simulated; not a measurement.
{"formula": "InAl2F9", "space_group": "P321", "property": "Raman spectrum", "method": {"name": "harmonic modes at Γ, from force constants, Born charges and Raman tensors by perturbation theory in r²SCAN, with Placzek's formula for a powder's areas at 532 nm and 300 K, off resonance", "program": "The DFT code, with our own scripts for the modes, their symmetries and their areas", "known_error": "In our tests on 40 insulators, half of 110 measured Raman lines were met within 1.4%, and nine in ten within 7%; the line of largest area was the one that is measured strongest in 8 of 10 crystals (whose spectra we took from memory), and no efficiency was set against a measured one."}, "notes": ["Strongest means of largest area. Widths aren't calculated, and a narrow line may stand taller.", "Only a few kinds of bond are examined in naming a mode's motion, so it may also stretch others.", "Stability away from Γ wasn't calculated.", "The remaining notes are on the crystal's structure and ground state.", "The gap of a halide in r²SCAN is typically 25 to 35% too narrow, by our tests."], "values": {"lines_allowed_by_symmetry": 16, "strongest_line_cm-1": 186, "strongest_line_percent_of_area": 71, "strongest_line_efficiency_1e-9_per_cm_per_sr": 27, "total_efficiency_1e-9_per_cm_per_sr": 38, "lines": [{"frequency_cm-1": 107, "symmetry": "E", "area_percent_of_strongest": 2, "kinetic_energy_and_motion": "F 95%"}, {"frequency_cm-1": 134, "symmetry": "E", "area_percent_of_strongest": 2, "kinetic_energy_and_motion": "F 99%"}, {"frequency_cm-1": 186, "symmetry": "A1", "area_percent_of_strongest": 100, "kinetic_energy_and_motion": "F 100%"}, {"frequency_cm-1": 187, "symmetry": "E", "area_percent_of_strongest": "<1", "kinetic_energy_and_motion": "F 52%, In 45%"}, {"frequency_cm-1": 235, "symmetry": "E", "area_percent_of_strongest": "<1", "kinetic_energy_and_motion": "F 89%"}, {"frequency_cm-1": 242, "symmetry": "A1", "area_percent_of_strongest": "<1", "kinetic_energy_and_motion": "F 94%"}, {"frequency_cm-1": 278, "symmetry": "E", "area_percent_of_strongest": 2, "kinetic_energy_and_motion": "F 90%"}, {"frequency_cm-1": 304, "symmetry": "A1", "area_percent_of_strongest": 12, "kinetic_energy_and_motion": "F 98%"}, {"frequency_cm-1": 344, "symmetry": "E", "area_percent_of_strongest": 2, "kinetic_energy_and_motion": "F 98%"}, {"frequency_cm-1": 394, "symmetry": "E", "area_percent_of_strongest": "<1", "kinetic_energy_and_motion": "F 50%, Al 46%"}, {"frequency_cm-1": 445, "symmetry": "E", "area_percent_of_strongest": "<1", "kinetic_energy_and_motion": "F 73%, Al 27%"}, {"frequency_cm-1": 478, "symmetry": "A1", "area_percent_of_strongest": 4, "kinetic_energy_and_motion": "Al 62%, F 38%"}, {"frequency_cm-1": 487, "symmetry": "E", "area_percent_of_strongest": 1, "kinetic_energy_and_motion": "F 78%, Al 18%; stretches Al–F"}, {"frequency_cm-1": 556, "symmetry": "E", "area_percent_of_strongest": 5, "kinetic_energy_and_motion": "F 52%, Al 47%; stretches Al–F"}, {"frequency_cm-1": 615, "symmetry": "E", "area_percent_of_strongest": "<1", "kinetic_energy_and_motion": "F 75%, Al 25%; stretches Al–F"}, {"frequency_cm-1": 714, "symmetry": "A1", "area_percent_of_strongest": 5, "kinetic_energy_and_motion": "F 70%, Al 30%; stretches Al–F"}], "optical_modes_by_where_symmetry_allows_them": {"Raman": "5A1", "infrared": "6A2", "Raman and infrared": "11E"}, "mean_electronic_permittivity": 2.02}, "structure": {"cell": {"a": 5, "c": 6.775}, "sites": [["In", "1a", 0, 0, 0], ["Al", "2d", "1/3", "2/3", 0.351], ["F", "3f", 0.5864, 0, 0.5], ["F", "6g", 0.0761, 0.352, 0.1933]], "relaxed_in": "r²SCAN", "starting_structure": "a calculated one, made by putting other elements into a structure from the Materials Project or the Crystallography Open Database and relaxing it with the learned potential PET-OMat"}, "ground_state": {"method": "r²SCAN", "program": "dft", "energy_above_hull_meV_per_atom": 28, "magnetic_order": "none"}, "notes_on_the_results": {"notes": ["In the vibration at 186 cm⁻¹, with the largest move of an atom taken as 0.1 Å, the first-order changes of length include +0.02 Å for Al–F (1.80 to 1.81 Å long) and +0.03 Å for In–F (2.07 Å long).", "For the three strongest lines, the sites with at least 15% of the kinetic energy are: F2 (70%) and F1 (30%) in the A1 line at 186 cm⁻¹; F2 (90%) in the A1 line at 304 cm⁻¹; Al (47%) and F2 (45%) in the E line at 556 cm⁻¹. An element's sites are numbered in the structure's order.", "Polar modes are given at their transverse frequencies, with only the Raman area that is scattered within about 15 cm⁻¹ of those. Their longitudinal and oblique waves scatter at other frequencies, up to 759 cm⁻¹, and are left out of the lines, the total and the shares."]}, "run_times": {"this_property": ["r²SCAN DFPT Γ-point phonons, permittivity and Born charges with their ground state (12 atoms, 100 k-points, further k-points of its own for the field's response): 20 s on 16 vCPUs (AMD EPYC).", "r²SCAN DFPT Raman tensors and χ⁽²⁾ with their ground state (12 atoms, 3×3×3 k-mesh, 48-point k-mesh for the density and further k-points of its own for the field's response): 22 s on 16 vCPUs (Intel Xeon).", "Together these used 11 vCPU-minutes."]}}